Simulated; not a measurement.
{"formula": "Bi3RuO7", "space_group": "C222_1", "property": "surface energy and band edges", "of": {"face": "(1 1 1)", "terminations": ["half a plane of O, with O at 0.24 Å and Bi2O at 0.72 Å beneath it as cut", "half a plane of O, with O at 0.17 Å and Ru at 0.55 Å beneath it as cut"]}, "method": {"name": "r²SCAN on a slab", "program": "dft"}, "notes": ["The cut leaves half of one plane on each side, and a face that ends in a whole plane can have very different values.", "The cut breaks 12.3 Bi–O (2.26 to 2.55 Å) and 3.1 Ru–O (1.92 to 1.96 Å) bonds per nm², for the two new faces together.", "The slab's two sides differ, so its energy and stress are their means, and any pair of numbers is in the order of the terminations.", "The slab is bare and stoichiometric. A learned potential (PET-OMat) chose its cut.", "The values leave out spin–orbit coupling.", "The remaining notes are on the crystal's structure and ground state.", "The magnetic orders were compared without spin–orbit coupling, which is strong on Ru, and can change which is lowest.", "r²SCAN can choose the wrong magnetic order, or give one to a crystal that really has none."], "caution": "Some of these results are doubtful; see the notes after them.", "structure": {"cell": {"a": 7.784, "b": 10.733, "c": 7.5}, "sites": [["Bi", "4a", 0.0438, 0, 0], ["Bi", "8c", 0.2354, 0.2629, 0.7585], ["Ru", "4a", 0.5012, 0, 0], ["O", "4b", 0, 0.1358, 0.25], ["O", "4b", 0, 0.5527, 0.25], ["O", "4b", 0, 0.862, 0.25], ["O", "8c", 0.1684, 0.3715, 0.0389], ["O", "8c", 0.1983, 0.3816, 0.4671]], "relaxed_in": "r²SCAN", "starting_structure": "a calculated one from the Alexandria database", "slab": {"atoms": 220, "thickness_A": 24.1, "surface_cell": {"a": 10.81, "b": 13.09, "gamma": 66.6}}}, "values": {"mean_surface_energy_J_per_m2": null, "ionisation_energy_eV": null, "electron_affinity_eV": null}, "ground_state": {"method": "r²SCAN", "program": "dft", "energy_above_hull_meV_per_atom": 14, "magnetic_order": "antiferromagnetic"}, "notes_on_the_results": {"notes": ["As cut, the slab has an electric field inside, from a polar cut or from charge that passes between its sides, and it wasn't relaxed. Another termination of this face needn't have one. Such a field tilts a slab's levels, and makes its energy depend on its thickness. So its figures are unreliable, and none is given as a value.", "The remaining notes are on the crystal's structure and ground state.", "The ground state's band edges weren't searched for again with spin–orbit coupling, so its gap with that may be too wide.", "Without a U, the gap in r²SCAN of a compound with moments on an open d shell can be several times too narrow."], "on_the_method": {"known_error": "None applies, since it gives no value."}}, "run_times": {"this_property": ["The learned potential PET-OMat, first guess at the structure, which DFT may not use (44 atoms): 11 s on 4 vCPUs (AMD EPYC).", "The learned potential PET-OMat, screening and relaxations of candidate slabs, 6 runs: from 10 s (at most 96 atoms) to 10 min (at most 200 atoms, 8 faces) on 16 vCPUs, summing to 25 min.", "r²SCAN single point, 14 runs (spin-polarised): from 47 s (44 atoms, 60 k-points) to 13 min (132 atoms, 12 k-points, cell with vacuum) on 16 vCPUs (AMD EPYC), summing to 60 min.", "r²SCAN single point, 8 runs (spin-polarised, cell with vacuum): from 8.5 min (220 atoms, 9 k-points) to 95 min (220 atoms, 25 k-points) on 32 vCPUs, summing to 4.2 h.", "r²SCAN relaxation in a fixed cell, 8 runs (spin-polarised, cell with vacuum): from 4.0 min (88 atoms, 6 k-points, 8 steps) to 17 min (132 atoms, 6 k-points, 17 steps) on 16 vCPUs (AMD EPYC), summing to 73 min.", "r²SCAN relaxation in a fixed cell, 2 runs (spin-polarised, cell with vacuum): 9.2 min (132 atoms, 15 k-points, 6 steps) and 20 min (220 atoms, 6 k-points, 12 steps) on 32 vCPUs (AMD EPYC).", "r²SCAN single point with band energies, 3 runs (spin-polarised): from 21 s (44 atoms, 18 k-points, bands at 1 k-point) to 11 min (132 atoms, 12 k-points, bands at 17 k-points, cell with vacuum) on 16 vCPUs (AMD EPYC), summing to 12 min.", "r²SCAN single point with band energies, 2 runs (spin-polarised, cell with vacuum): 17 min (220 atoms, 9 k-points, bands at 14 k-points) and 35 min (132 atoms, 40 k-points, bands at 17 k-points) on 32 vCPUs.", "HSE06 single point with band energies (44 atoms, 18 k-points, bands at 6 k-points, spin-polarised): 3.2 min on 32 vCPUs (AMD EPYC).", "HSE06 single point, unfinished (88 atoms, 6 k-points, spin-polarised, cell with vacuum): 5.0 h on 32 vCPUs (AMD EPYC).", "Together these used 385 vCPU-hours.", "These runs were for 6 cuts of its faces together."]}}